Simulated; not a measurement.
{"material": "amorphous C₅₈Si₄₂ at 2.315 g/cm³", "family": "covalent amorphous films", "design": {"base": "Si", "second": "C", "second_percent": 58, "third": null, "third_percent": 0, "fourth": null, "fourth_percent": 0, "packing": 87}, "nominal_atomic_percent": {"C": 58.0, "Si": 42.0}, "method": "One cell of this glass, which learned potentials quenched from the melt and DFT then relaxed. One cell's values scatter about the glass's. Springs hindered gas molecules from forming while it was hot, and where there is Si they also hinder any O from bonding to C or H. The density is an input. So fast a quench leaves far more dangling bonds than a real film has, and the composition may really crystallise or unmix. VASP then calculated the cells in r²SCAN+rVV10 at one k-point, without spin. A cell counts as relaxed if no force is over 0.15 eV/Å. A learned potential proposes how the ions follow a strain or a field, and directions in which it slides are pinned. That can leave one cell's modulus a fifth too high. The moduli are Voigt's averages, an upper bound. Neighbours are counted within 0.4 Å of the sum of their covalent radii but not across four-membered rings, and their means are over the atoms other than hydrogen. The mean bond length averages each kind of bond's median, and leaves out bonds to hydrogen. The formation energy is from the elements' crystals and molecules, whose runs had their own cutoff and k-meshes, with no correction. The electrons' responses are plain r²SCAN's. The spectrum is of independent electrons on a finer mesh, with the empty bands raised by HSE06's shift. The index is at 633 nm, from ε∞ in a finite field, with that spectrum's dispersion. A defect's absorption can pull a cell's index below √ε∞.", "check_against_measurements": {"summary": "Against measurements on deposited films, at their measured densities, this method's mean error, and its root-mean-square error in a change, were: Young's modulus 15% high and 31% (9 cases, and 4 with no value); index 31% high and 76% (10 cases, and 7 with no value); dielectric constant κ 4% low and 23% (13 cases, and 1 with no value). Over amorphous materials of all sorts, they were 1% high and 2% for 50 bond lengths, and 1% high and 13% for 53 coordination numbers. The index did no better than predicting no change. No formation energy or thermal conductivity was compared.", "properties": {"Young's modulus": {"bar": "missed, with an error in a change of 31%, against a bar of 22% and 143% for predicting no change", "least_change_taken_as_resolved": "37%"}, "dielectric constant κ": {"bar": "missed, with an error in a change of 23%, against a bar of 15% and 40% for predicting no change", "least_change_taken_as_resolved": "27%"}, "mean bond length": {"bar": "missed, with an error in a change of 2.7% among films, against a bar of 2% and 22% for predicting no change", "least_change_taken_as_resolved": "4%"}, "mean coordination number": {"bar": "missed, with an error in a change of 13% (15% among films), against a bar of 10% and 69% for predicting no change", "least_change_taken_as_resolved": "17%"}}, "failed": {"refractive index": "an error in a change of 76%, against a bar of 3.5% and 18% for predicting no change"}}, "atoms_in_the_cell": {"C": 58, "Si": 42}, "density_g_per_cm3": 2.315, "youngs_modulus_gpa": 167.162, "mean_coordination": 3.72, "mean_bond_length_angstrom": 1.862, "formation_energy_ev_per_atom": 0.442, "pressure_gpa": -6.208, "bulk_modulus_gpa": 79.56, "shear_modulus_gpa": 72.691, "failures": [], "structure_from_the_learned_potential": {"cubic_cell_side_angstrom": 11.041, "positions_angstrom": {"C": [[6.313, 7.471, 10.721], [9.199, 3.408, 3.655], [8.361, 9.623, 9.176], [0.108, 0.254, 7.284], [7.464, 8.865, 4.541], [2.853, 9.493, 0.083], [5.234, 7.477, 0.778], [1.079, 7.469, 1.022], [1.572, 1.008, 10.128], [9.129, 8.877, 0.635], [3.27, 6.346, 9.736], [7.097, 2.664, 10.8], [8.965, 0.738, 1.324], [4.135, 3.107, 9.378], [6.43, 7.927, 4.817], [2.167, 6.84, 1.555], [7.801, 6.966, 6.692], [10.299, 3.682, 1.126], [8.597, 8.89, 5.402], [7.997, 4.23, 3.877], [9.895, 2.379, 9.285], [10.433, 0.495, 0.856], [3.242, 3.363, 5.514], [5.189, 1.104, 3.604], [6.942, 2.877, 7.738], [2.941, 0.533, 7.997], [7.489, 9.836, 3.418], [6.631, 10.518, 0.21], [5.587, 7.085, 2.143], [8.68, 8.091, 6.555], [7.403, 2.234, 6.555], [1.319, 4.484, 3.13], [6.39, 6.766, 9.508], [3.979, 6.169, 4.361], [3.574, 4.624, 1.417], [4.421, 2.522, 6.117], [4.744, 3.632, 1.426], [7.603, 3.489, 1.032], [9.55, 6.119, 2.092], [0.596, 2.636, 5.44], [4.304, 9.433, 3.026], [6.588, 3.821, 4.135], [2.506, 0.118, 5.158], [10.451, 9.329, 2.878], [0.34, 9.237, 9.396], [8.985, 4.953, 9.602], [8.733, 1.781, 6.414], [2.112, 0.522, 2.225], [1.533, 3.741, 8.414], [0.469, 3.519, 0.235], [2.398, 2.056, 2.484], [5.363, 10.693, 0.727], [6.365, 6.01, 2.653], [6.75, 6.824, 5.678], [8.731, 11.002, 9.343], [4.516, 0.933, 0.626], [10.56, 0.55, 4.246], [4.361, 5.114, 7.48]], "Si": [[5.151, 2.595, 10.868], [3.602, 6.275, 0.478], [4.851, 7.821, 3.713], [3.247, 10.867, 3.596], [9.489, 8.417, 8.326], [0.051, 1.769, 10.714], [1.911, 3.635, 1.475], [8.118, 5.927, 3.205], [7.511, 8.918, 10.727], [5.13, 3.335, 7.724], [2.656, 1.999, 9.009], [9.695, 9.997, 4.387], [8.987, 2.549, 1.901], [1.296, 10.843, 8.562], [8.115, 6.453, 8.629], [7.788, 0.848, 10.814], [8.956, 4.845, 0.511], [3.511, 0.872, 6.406], [9.677, 1.071, 7.931], [1.921, 2.959, 4.132], [8.729, 10.02, 2.09], [9.856, 2.168, 4.968], [0.826, 0.683, 5.679], [1.604, 8.409, 10.511], [5.852, 10.57, 2.983], [3.085, 4.668, 8.924], [0.293, 11.028, 2.509], [6.32, 4.18, 2.187], [3.355, 5.218, 5.901], [10.931, 3.92, 9.431], [2.753, 5.643, 2.901], [2.677, 0.226, 0.381], [4.291, 1.982, 2.218], [8.117, 3.222, 9.241], [10.548, 4.573, 2.766], [4.791, 6.394, 8.728], [10.333, 7.831, 1.696], [10.132, 10.077, 10.566], [5.959, 2.269, 5.025], [4.298, 9.156, 1.075], [5.844, 5.542, 4.514], [1.551, 3.752, 6.559]]}}, "structure_relaxed_by_dft": {"cubic_cell_side_angstrom": 11.041, "positions_angstrom": {"C": [[6.35, 7.499, 10.743], [9.195, 3.387, 3.639], [8.464, 9.743, 9.297], [0.017, 0.124, 7.213], [7.471, 8.905, 4.587], [2.812, 9.496, 0.071], [5.251, 7.502, 0.798], [1.084, 7.42, 1.043], [1.513, 0.976, 10.083], [9.155, 8.824, 0.745], [3.313, 6.331, 9.766], [7.083, 2.699, 10.765], [8.918, 0.689, 1.298], [4.106, 3.09, 9.349], [6.433, 7.956, 4.899], [2.194, 6.877, 1.617], [7.832, 7.014, 6.761], [10.315, 3.614, 1.115], [8.627, 8.944, 5.429], [7.991, 4.227, 3.804], [9.89, 2.344, 9.254], [10.399, 0.455, 0.805], [3.228, 3.401, 5.535], [5.153, 1.078, 3.566], [6.931, 2.858, 7.719], [2.925, 0.498, 7.998], [7.409, 9.762, 3.389], [6.583, 10.538, 0.229], [5.612, 7.086, 2.165], [8.701, 8.146, 6.594], [7.385, 2.249, 6.504], [1.313, 4.494, 3.139], [6.464, 6.77, 9.557], [3.999, 6.187, 4.363], [3.574, 4.645, 1.43], [4.403, 2.511, 6.103], [4.751, 3.648, 1.398], [7.607, 3.505, 1.004], [9.571, 6.05, 2.023], [0.578, 2.644, 5.446], [4.269, 9.421, 3.02], [6.565, 3.83, 4.095], [2.488, 0.156, 5.132], [10.509, 9.283, 2.943], [0.305, 9.197, 9.397], [9.02, 4.948, 9.582], [8.718, 1.787, 6.357], [2.112, 0.527, 2.186], [1.533, 3.722, 8.413], [0.491, 3.499, 0.195], [2.386, 2.072, 2.459], [5.278, 10.704, 0.614], [6.423, 6.049, 2.661], [6.767, 6.858, 5.74], [8.499, 0.089, 9.182], [4.475, 0.945, 0.552], [10.563, 0.571, 4.184], [4.38, 5.112, 7.496]], "Si": [[5.135, 2.628, 10.831], [3.623, 6.294, 0.516], [4.852, 7.824, 3.751], [3.254, 10.899, 3.577], [9.561, 8.497, 8.342], [0.018, 1.759, 10.69], [1.895, 3.659, 1.473], [8.208, 5.982, 3.264], [7.569, 8.953, 10.838], [5.117, 3.314, 7.703], [2.613, 1.99, 8.985], [9.942, 9.937, 4.556], [8.971, 2.518, 1.87], [1.249, 10.825, 8.539], [8.213, 6.499, 8.674], [7.718, 0.889, 10.796], [8.991, 4.819, 0.498], [3.495, 0.861, 6.403], [9.612, 1.08, 7.855], [1.926, 2.964, 4.132], [8.757, 10.016, 2.206], [9.844, 2.169, 4.936], [0.813, 0.715, 5.652], [1.598, 8.372, 10.515], [5.826, 10.517, 3.031], [3.083, 4.653, 8.928], [0.302, 11.017, 2.5], [6.338, 4.21, 2.158], [3.327, 5.256, 5.91], [10.941, 3.904, 9.412], [2.759, 5.645, 2.934], [2.643, 0.234, 0.332], [4.28, 1.974, 2.167], [8.13, 3.219, 9.21], [10.552, 4.532, 2.741], [4.835, 6.316, 8.791], [10.355, 7.756, 1.765], [10.217, 9.933, 10.711], [5.939, 2.285, 5.014], [4.255, 9.158, 1.084], [5.86, 5.566, 4.524], [1.569, 3.775, 6.546]]}}, "run_times": ["melt and quenches on learned NEPs in LAMMPS, and an anneal on PET-MAD-S 1.6, 6 runs (100 atoms): 2,524 to 6,556 s each on 4 vCPUs (AMD EPYC, Intel Xeon).", "r²SCAN+rVV10 relaxation in VASP, 6 runs (100 atoms): 642 to 1,335 s each on 16 vCPUs (AMD EPYC).", "r²SCAN response to a field in VASP, 4 runs (100 atoms): 822 to 2,438 s each on 16 vCPUs (AMD EPYC, Intel Xeon).", "r²SCAN response to a field in VASP (again, by damped steps, as the Born charges had missed their sum rule), 3 runs (100 atoms): 4,367 to 6,163 s each on 16 vCPUs (AMD EPYC).", "r²SCAN+rVV10 force constants in VASP, 4 runs (100 atoms): 587 to 755 s each on 16 vCPUs (AMD EPYC).", "r²SCAN+rVV10 elastic constants in VASP, 6 runs (100 atoms): 860 to 1,352 s each on 16 vCPUs (AMD EPYC).", "HSE06 levels in VASP, 4 runs (100 atoms): 78 to 129 s each on 16 vCPUs (AMD EPYC).", "r²SCAN optical spectrum in VASP, 4 runs (100 atoms): 385 to 578 s each on 16 vCPUs (AMD EPYC)."]}